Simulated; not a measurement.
{"formula": "CaSi2B2O8", "space_group": "Pnma", "property": "the electronic and static permittivities, Born charges and optical vibrations at Γ", "method": {"name": "the dielectric response, starting from the crystal as relaxed in LDA", "program": "our DFT code", "run_in": "LDA", "as_run": ["Our DFT code calculated the response to a field and the vibrations at Γ by perturbation theory in LDA, for the relaxed crystal."], "by_quantity": ["birefringence: LDA, of the electrons alone, at long wavelengths; in size", "refractive index: LDA, of the electrons alone, at long wavelengths"], "in_general": "Perturbation theory gives the electronic permittivity and, except in most magnets, the Born charges. Where it can't take the ground state's functional, another stands in. Harmonic vibrations give the ions' part. Against measurements, r²SCAN's electronic permittivity was typically 5% off (HSE06's 2%), at worst 31% high or 66% low, and the top frequency 3%. Across 120 crystals, r²SCAN's static permittivity was typically 4% off below 20, and 21% above. Our DFT code gives the electrons' response and force constants. A repeat uses VASP. Our own scripts take slopes where runs give only forces or Berry phases, impose symmetry and sum rules, find the modes, and apply Gonze and Lee's formulas."}, "notes": ["Our DFT code calculated the response to a field and the vibrations at Γ by perturbation theory in LDA, for the relaxed crystal."], "structure": {"cell": {"a": 7.939, "b": 7.652, "c": 8.674}, "sites": [["Ca", "4c", 0.1171, 0.25, 0.0766], ["Si", "8d", 0.0501, 0.0547, 0.6926], ["B", "8d", 0.2448, 0.0793, 0.4207], ["O", "4c", 0.3213, 0.25, 0.4326], ["O", "4c", 0.4818, 0.25, 0.8392], ["O", "8d", 0.105, 0.081, 0.3126], ["O", "8d", 0.1229, 0.0436, 0.8671], ["O", "8d", 0.1925, 0.001, 0.5681]], "relaxed_in": "LDA", "starting_structure": "a measured one from the Crystallography Open Database"}, "values": {"electronic_permittivity": 2.89, "static_permittivity": 7.2, "refractive_index": 1.699, "birefringence": 0.003, "lowest_optical_vibration_at_Γ_in_cm⁻¹": 98, "highest_vibration_at_Γ_without_the_longitudinal_shift_in_cm⁻¹": 1177, "highest_vibration_at_Γ_with_the_longitudinal_shift_in_cm⁻¹": 1213}, "notes_on_the_results": {"notes": ["Electronic permittivity ε∞, with the ions held: 2.88 along a, 2.89 along b and 2.89 along c, with a mean of 2.89. Well below the gap and above the vibrations, the mean gives a refractive index of 1.699, and the birefringence is 0.003.", "Born charges in e, as means over directions, with their range over an element's sites: Ca +2.52, Si +3.25, B +2.51, O −1.77 to −1.71.", "Static permittivity, with the ions free and the cell held: 7.12 along a, 7.44 along b and 7.01 along c, with a mean of 7.19. Of the 4.30 that the ions add to the mean, 0.65 comes from the vibration at 202 cm⁻¹ (kinetic energy 77% Ca and 14% O), 0.41 from that at 208 cm⁻¹ (71% Ca and 24% O) and 0.40 from that at 213 cm⁻¹ (76% Ca and 18% O). The lowest vibration that adds 0.1 or more is at 98 cm⁻¹ (73% O and 16% Si), and adds 0.19. The polar vibrations' mean frequency, weighted by what each adds and taken over inverse squares, is 235 cm⁻¹.", "Optical vibrations at Γ, without the longitudinal shift, run from 98 to 1177 cm⁻¹, and number 153. The lowest one's kinetic energy is 73% O and 16% Si, and the highest one's 49% O and 44% B. With the field that a long polar wave brings, the highest frequency in any direction is 1213 cm⁻¹, and that vibration's kinetic energy is 56% O, 24% B and 20% Si."]}, "run_times": {"this_calculation": ["Our DFT code, LDA DFPT Γ-point phonons, permittivity and Born charges with their ground state (52 atoms, 3×3×3 k-mesh, further k-points of its own for the field's response): 1.9 min on 16 vCPUs (AMD EPYC)."]}}